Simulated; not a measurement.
{"formula": "VSe", "space_group": "P6_3/mmc", "property": "vacancy", "of": {"defect": "V vacancy", "charge": 0}, "method": {"name": "r²SCAN supercell, relaxed in a fixed cell", "program": "dft", "known_error": "In 25 pure metals the vacancy's energy was 0.3 eV from the measured one on average and up to 1.1 eV off, and five vacancies other than O's in compounds with a gap were 0.2 to 1.1 eV too low; no alloy or metallic compound was checked, and of magnetic compounds only two oxides, whose O vacancies were 0.3 and 0.9 eV too high."}, "notes": ["It is in an antiferromagnetic supercell of 64 atoms that repeats every 11.6 Å.", "In the compound the chemical potential of V is at most its element's, and wherever it is lower, the vacancy costs less by as much.", "This functional tends to spread holes that may really be localised, with a distortion and a deep level, and no starting structure was made to localise a single one.", "Only the neutral defect was calculated, though in a crystal with a gap a charged one may cost less.", "The remaining notes are on the crystal's structure and ground state.", "A non-collinear magnetic order, of which none was calculated, may be lower.", "r²SCAN can choose the wrong magnetic order, or give one to a crystal that really has none."], "caution": "The crystal's structure or ground state is in some doubt; see the notes after the results.", "values": {"formation_energy_with_its_atom_put_in_its_element_eV": 1.5, "the_same_with_no_atom_moved_eV": 1.69, "element_as": "bcc V (space group Im-3m)", "change_of_net_moment_muB": null}, "structure": {"cell": {"a": 3.75, "c": 6.049}, "sites": [["V", "2a", 0, 0, 0], ["Se", "2c", "1/3", "2/3", 0.25]], "relaxed_in": "r²SCAN", "starting_structure": "a measured one from the Crystallography Open Database"}, "ground_state": {"method": "r²SCAN", "program": "dft", "energy_above_hull_meV_per_atom": 0, "magnetic_order": "antiferromagnetic"}, "notes_on_the_results": {"notes": ["Relaxing moves the nearest atoms: 6 Se by under 0.01 Å; 2 V by 0.12 Å inwards.", "It has a net moment of 1.70 μB. This cell's electrons don't divide between the spins in whole numbers, as a lone defect's would, so its moment is unsure. The crystal's gap in r²SCAN is 1.32 eV, and the vacancy leaves 2.0 holes in the valence band or near it.", "A learned potential (PET-OMat) gave DFT its first guess, and found no other low minimum by pushing the atoms around this vacancy. Six further starting structures for DFT had a new bond or two between the vacancy's anions. Those gave no clearly lower form.", "The remaining notes are on the crystal's structure and ground state.", "Its volume ends 11% larger than in the measured structure from which it began, which is beyond the usual error.", "In its magnetic order, a distortion strains the crystal by up to 0.9% and shifts atoms by up to 0.08 Å, which is averaged out in the structure that is given.", "Without a U, the gap in r²SCAN of a compound with moments on an open d shell can be several times too narrow."]}, "run_times": {"this_property": ["The learned potential PET-OMat, relaxations of a supercell with a vacancy (63 atoms, 1 defect position): 30 s on 16 vCPUs (AMD EPYC).", "r²SCAN relaxation in a fixed cell, 8 runs (8 k-points, spin-polarised): from 74 s to 3.5 min (both of those: 63 atoms, 7 steps) on 16 vCPUs (AMD EPYC), summing to 20 min.", "r²SCAN single point, 9 runs (63 atoms, spin-polarised): from 54 s (8 k-points) to 2.9 min (16 k-points) on 16 vCPUs (AMD EPYC), summing to 14 min.", "r²SCAN single point, 2 runs (16 atoms, spin-polarised): 17 s (32 k-points) and 24 s (64 k-points) on 4 vCPUs (AMD EPYC).", "Together these used 9.1 vCPU-hours.", "Its runs, timed or not, include those on the perfect crystal, but not any shared ones behind its element's energy."]}}